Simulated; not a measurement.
{"formula": "BaTaVO6", "space_group": "P3", "property": "Pockels effect", "method": {"name": "r²SCAN perturbation theory for χ⁽²⁾, the Raman tensors, the Born charges and the vibrations at Γ, in a clamped cell at 0 K and at low optical frequency", "program": "The DFT code, with our own scripts for combining those by Veithen, Gonze and Ghosez's formula", "known_error": "In our tests on ten bulk crystals with gaps over 1.5 eV in r²SCAN, a main entry was typically 16% from the measured one and 0.6 to 1.3 times it, but three or four times off against films of AlN and GaN, and other entries were rougher."}, "notes": ["r is in Voigt's notation, with x along a and z along c. Symmetry gives the entries that aren't listed, and all change sign in the inverted crystal.", "Each largest value is over all polarisations of the light and directions of the field. The field's sense, which isn't given, is the one that makes r positive, and its parts' signs follow that.", "A field E changes the refractive index n by −n³rE/2.", "The values leave out spin–orbit coupling.", "The remaining notes are on the crystal's structure and ground state.", "In our tests on thirteen oxides of pentavalent V, the gap in r²SCAN was from 13% narrower than the measured one to 30% wider, and more often wider."], "structure": {"cell": {"a": 5.196, "c": 5.696}, "sites": [["Ba", "1a", 0, 0, 0], ["Ta", "1b", "1/3", "2/3", 0.4582], ["V", "1c", "2/3", "1/3", 0.5405], ["O", "3d", 0.398, 0.0158, 0.3049], ["O", "3d", 0.4083, 0.3977, 0.6917]], "relaxed_in": "r²SCAN", "starting_structure": "a calculated one from the Alexandria database"}, "values": {"largest_r_pm_per_V": 7.02, "largest_n3r_pm_per_V": 63.2, "largest_n3r_over_the_permittivity_along_the_field_pm_per_V": 3.53, "of_the_largest_r": {"light_polarised": "at θ = 59° from z and φ = −45° from x", "field": "at θ = 77° from z and φ = −45° from x", "electrons_part_pm_per_V": 1.85, "ions_part_pm_per_V": 5.17, "clamped_permittivity_along_the_field": 23.2, "vibrations_that_give_most": [{"frequency_cm-1": 231, "part_pm_per_V": 2.62, "kinetic_energy": "76% on O and 19% on Ta"}, {"frequency_cm-1": 85, "part_pm_per_V": 1.13, "kinetic_energy": "69% on Ba, 16% on Ta and 10% on O"}, {"frequency_cm-1": 590, "part_pm_per_V": 0.84, "kinetic_energy": "83% on O and 15% on V"}]}, "of_the_largest_n3r": {"light_polarised": "at θ = 68° from z and φ = −45° from x", "field": "at θ = 75° from z and φ = −45° from x", "refractive_index": 2.103, "r_pm_per_V": 6.79, "electrons_part_pm_per_V": 1.94, "ions_part_pm_per_V": 4.85, "vibrations_that_give_most": [{"frequency_cm-1": 231, "part_pm_per_V": 2.28, "kinetic_energy": "76% on O and 19% on Ta"}, {"frequency_cm-1": 85, "part_pm_per_V": 1.11, "kinetic_energy": "69% on Ba, 16% on Ta and 10% on O"}]}, "of_the_largest_n3r_over_the_permittivity": {"light_polarised": "at θ = 73° from z and φ = −45° from x", "field": "at θ = 29° from z and φ = −45° from x", "refractive_index": 2.126, "r_pm_per_V": 4.56, "electrons_part_pm_per_V": 1.28, "ions_part_pm_per_V": 3.28, "clamped_permittivity_along_the_field": 12.4, "vibrations_that_give_most": [{"frequency_cm-1": 106, "part_pm_per_V": 1.19, "kinetic_energy": "61% on Ba, 26% on O and 11% on Ta"}, {"frequency_cm-1": 231, "part_pm_per_V": 1.01, "kinetic_energy": "76% on O and 19% on Ta"}]}, "r_pm_per_V": {"r51": 4.24, "r22": 2.99, "r11": -2.98, "r13": 1.89, "r33": 0.67, "r41": -0.03}, "electrons_parts_pm_per_V": {"r51": 0.83, "r22": 1.09, "r11": -1.12, "r13": 0.58, "r33": -1.2, "r41": 0.0}, "ions_parts_pm_per_V": {"r51": 3.41, "r22": 1.91, "r11": -1.86, "r13": 1.32, "r33": 1.87, "r41": -0.03}, "refractive_indices_for_light_polarised": {"across c": 2.166, "along c": 1.807}}, "ground_state": {"method": "r²SCAN", "program": "dft", "energy_above_hull_meV_per_atom": 78, "magnetic_order": "none"}, "notes_on_the_results": {"notes": ["The electrons' response keeps r²SCAN's own gap, which is about 2.9 eV on its k-mesh, though a mesh can miss the band edges. The cell is clamped, as above its acoustic resonances, so the part that a piezoelectric strain adds is left out."]}, "run_times": {"this_property": ["r²SCAN DFPT Raman tensors and χ⁽²⁾ with their ground state (9 atoms, 100 k-points, further k-points of its own for the field's response): 83 s on 16 vCPUs (Intel Xeon).", "r²SCAN DFPT Γ-point phonons, permittivity and Born charges with their ground state (9 atoms, 135 k-points, further k-points of its own for the field's response): 31 s on 16 vCPUs (Intel Xeon).", "Together these used 30 vCPU-minutes."]}}